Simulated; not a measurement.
{"formula": "CdZnGe2P4", "space_group": "I-4", "property": "surface energy and band edges", "of": {"face": "(0 0 1)", "terminations": ["CdGe, with 2 P at 1.41 Å beneath it as cut", "2 P, with ZnGe at 1.30 Å beneath it as cut"]}, "method": {"name": "r²SCAN on a slab", "program": "dft"}, "notes": ["The cut breaks 6.4 Cd–P (2.53 Å) and 6.4 Ge–P (2.33 Å) bonds per nm², for the two new faces together.", "The slab's two sides differ, so its energy and stress are their means, and any pair of numbers is in the order of the terminations.", "The slab is bare and stoichiometric. A learned potential (PET-OMat) chose its cut.", "The remaining notes are on the crystal's structure and ground state.", "The gap in r²SCAN is typically 20 to 30% too narrow, by our tests."], "caution": "Some of these results are doubtful; see the notes after them.", "values": {"mean_surface_energy_J_per_m2": null, "ionisation_energy_eV": null, "electron_affinity_eV": null}, "structure": {"cell": {"a": 5.594, "c": 10.817}, "sites": [["Cd", "2a", 0, 0, 0], ["Zn", "2c", 0, 0.5, 0.25], ["Ge", "2b", 0, 0, 0.5], ["Ge", "2d", 0, 0.5, 0.75], ["P", "8g", 0.2311, 0.2379, 0.6302]], "relaxed_in": "r²SCAN", "starting_structure": "a calculated one from the Open Quantum Materials Database", "slab": {"atoms": 32, "thickness_A": 21.6, "surface_cell": {"a": 5.59, "b": 5.59, "gamma": 90.0}}}, "ground_state": {"method": "r²SCAN", "program": "dft", "energy_above_hull_meV_per_atom": 12, "magnetic_order": "none"}, "notes_on_the_results": {"notes": ["As cut, the slab has an electric field inside, from a polar cut or from charge that passes between its sides, and it wasn't relaxed. Another termination of this face needn't have one. Such a field tilts a slab's levels, and makes its energy depend on its thickness. So its figures are unreliable, and none is given as a value."], "on_the_method": {"known_error": "None applies, since it gives no value."}}, "run_times": {"this_property": ["The learned potential PET-OMat, first guess at the structure, which DFT may not use (8 atoms): 10 s on 4 vCPUs (AMD EPYC).", "The learned potential PET-OMat, screening and relaxations of candidate slabs, 3 runs (at most 128 atoms): from 64 s (1 face) to 3.6 min (14 faces) on 16 vCPUs, summing to 5.8 min.", "r²SCAN relaxation in a fixed cell, 6 runs (cell with vacuum): from 18 s (32 atoms, 6 k-points, 6 steps) to 80 s (64 atoms, 8 k-points, 5 steps) on 16 vCPUs (AMD EPYC), summing to 4.6 min.", "r²SCAN single point, 8 runs: from 6 s (8 atoms, 63 k-points) to 49 s (32 atoms, 6 k-points, cell with vacuum) on 4 vCPUs (AMD EPYC), summing to 3.4 min.", "r²SCAN single point, 11 runs: from 18 s (32 atoms, 16 k-points, cell with vacuum) to 94 s (64 atoms, 18 k-points, cell with vacuum) on 16 vCPUs (AMD EPYC), summing to 7.4 min.", "r²SCAN single point with band energies, 3 runs (cell with vacuum): from 53 s (40 atoms, 9 k-points, bands at 20 k-points) to 3.0 min (64 atoms, 18 k-points, bands at 22 k-points) on 16 vCPUs (AMD EPYC), summing to 5.0 min.", "r²SCAN single point with band energies, 2 runs (8 atoms, bands at 1 k-point): 10 s (4×4×4 k-mesh) and 12 s (5×5×5 k-mesh) on 4 vCPUs (AMD EPYC).", "HSE06 single point with band energies (8 atoms, 5×5×5 k-mesh, bands at 2 k-points): 27 s on 16 vCPUs (AMD EPYC).", "HSE06 single point, 3 runs (cell with vacuum): from 2.4 min (24 atoms, 4 k-points) to 29 min (48 atoms, 6 k-points) on 16 vCPUs (AMD EPYC), summing to 42 min.", "Together these used 18 vCPU-hours.", "These runs were for 4 cuts of its faces together."]}}